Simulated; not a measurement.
{"formula": "MnPt3", "space_group": "I4/mmm", "property": "altermagnetism and spin splitting", "method": {"name": "r²SCAN", "program": "dft", "known_error": "Its classing of a given order agreed with a second analysis for all 137 antiferromagnets in our tests, so it is as sure as the calculated order and structure."}, "notes": ["The values leave out spin–orbit coupling.", "The remaining notes are on the crystal's structure and ground state.", "r²SCAN can give a metal moments that are too large, or that the real one lacks, and can choose the wrong order."], "values": {"is_altermagnet": false, "largest_spin_moment_within_a_sphere_μB": 4.02}, "measured": ["Measured on MnPt3 (phase not stated): ordered moment 3.6 μB (for Mn, 77 K, atomically ordered).", "Measured on MnPt3 (Cu3Au type, Pm-3m): ordered moment 3.64 μB (for Mn, ordered state).", "Measured on MnPt3 (Cu3Au type, Pm-3m): ordered moment 3.6 μB (for Mn, 77 K, atomically ordered)."], "structure": {"cell": {"a": 3.908, "c": 7.868}, "sites": [["Mn", "2a", 0, 0, 0], ["Pt", "2b", 0, 0, 0.5], ["Pt", "4d", 0, 0.5, 0.25]], "relaxed_in": "r²SCAN", "starting_structure": "a calculated one from the Alexandria database"}, "ground_state": {"method": "r²SCAN", "program": "dft", "energy_above_hull_meV_per_atom": 78, "magnetic_order": "antiferromagnetic"}, "notes_on_the_results": {"notes": ["In the calculated order, spins are parallel out to 3.91 Å, and opposed in all of the Mn–Mn pairs at 4.81 Å and in none at 5.53 Å. The real crystal's pattern can be another.", "It isn't an altermagnet, since a translation takes one spin's atoms to the other's, which makes the two spins' bands the same at every k-point. None of the orders that were searched is one.", "The remaining notes are on the crystal's structure and ground state.", "The crystal lies 78 meV per atom above another structure of this formula, a measured one (COD 1523341) in space group Pm-3m."]}}